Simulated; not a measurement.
{"formula": "Bi3RuO7", "space_group": "C222_1", "property": "effective masses", "method": {"name": "r²SCAN without spin–orbit coupling or phonons, as the bare bands' conductivity masses, averaged over each edge's carriers at 300 K", "program": "The DFT code and BoltzTraP2 26.3.1", "known_error": "We have no test on magnets, whose masses depend strongly on the functional."}, "notes": ["A carrier's mass is the harmonic mean over directions.", "The distance to the next band is the least at one k-point, among the states within 0.1 eV of the edge.", "Spin–orbit coupling on its heavy atoms can change the masses markedly.", "The moments are held in their order, which a real crystal may have lost at 300 K. Another order, even of nearly the same energy, can halve or double a heavy mass.", "The remaining notes are on the crystal's structure and ground state.", "The ground state's band edges weren't searched for again with spin–orbit coupling, so its gap with that may be too wide. The ground state's two gaps alone don't show whether spin–orbit coupling has inverted the bands.", "The magnetic orders were compared without spin–orbit coupling, which is strong on Ru, and can change which is lowest.", "r²SCAN can choose the wrong magnetic order, or give one to a crystal that really has none."], "caution": "Some of these results are doubtful; see the notes after them.", "structure": {"cell": {"a": 7.784, "b": 10.733, "c": 7.5}, "sites": [["Bi", "4a", 0.0439, 0, 0], ["Bi", "8c", 0.2353, 0.2629, 0.7584], ["Ru", "4a", 0.5012, 0, 0], ["O", "4b", 0, 0.1358, 0.25], ["O", "4b", 0, 0.5527, 0.25], ["O", "4b", 0, 0.8621, 0.25], ["O", "8c", 0.1684, 0.3715, 0.0389], ["O", "8c", 0.1983, 0.3816, 0.4671]], "relaxed_in": "r²SCAN", "starting_structure": "a calculated one from the Alexandria database"}, "values": {"electron_mass_mₑ": 0.71, "electron_masses_by_direction_mₑ": {"along c": 0.43, "along b": 0.79, "along a": 1.6}, "electron_density_of_states_mass_mₑ": 0.72, "effective_density_of_conduction_states_at_300_K_per_cm3": 1.5e+19, "distance_to_the_next_conduction_band_of_its_spin_eV": 0.4, "hole_mass_mₑ": 1.8, "hole_masses_by_direction_mₑ": {"along c": 0.95, "along b": 3.0, "along a": 3.9}, "hole_density_of_states_mass_mₑ": 3.7, "effective_density_of_valence_states_at_300_K_per_cm3": 1.8e+20, "distance_to_the_next_valence_band_of_its_spin_eV": 0.0}, "ground_state": {"method": "r²SCAN", "program": "dft", "energy_above_hull_meV_per_atom": 13, "magnetic_order": "antiferromagnetic"}, "notes_on_the_results": {"notes": ["The gap of these bands, 0.38 eV, is well under HSE06's, 1.07, but HSE06 can overstate the gaps of such compounds, so either may be the nearer.", "The real crystal may be a metal, without these band edges.", "The magnetic cell is twice as large as the crystal's primitive cell. That folds the bands, so the next band can be the same one, brought from another wavevector.", "The remaining notes are on the crystal's structure and ground state.", "Without a U, the gap in r²SCAN of a compound with moments on an open d shell can be several times too narrow."]}, "run_times": {"this_property": ["r²SCAN single point with band energies, 9 runs (44 atoms, 72 k-points, spin-polarised): from 94 s (bands at 1 k-point) to 16 min (bands at 160 k-points) on 16 vCPUs (AMD EPYC), summing to 1.7 h.", "BoltzTraP2, band interpolation and Boltzmann transport (44 atoms, 20 bands, 604 irreducible k-points): 12 s on 4 vCPUs (AMD EPYC).", "Together these used 27 vCPU-hours."]}}